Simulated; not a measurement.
{"series": "The resistance that guests add to the Σ5 (210)[001] symmetric tilt boundary of RuAl (CsCl type)", "what_changes": "the guest", "about": "These values are gathered from the members' own records, and the series may have further members that aren't given here. A pair of members is compared in the methods that have both. The methods disagree on it if two put it in opposite orders, each by more than any stated margin, and it's otherwise too close to tell if one is within that margin. Signs are counted likewise. A percentage is null where the mean size is within the margin. Agreement between methods doesn't show that they're right.", "quantities": [{"quantity": "the added specific resistance at 0.84 guests per nm², in fΩ m²", "methods_and_checks": [{"for": ["Al in place of Ru", "B as an interstitial", "C as an interstitial", "Cl in place of Al", "Cl in place of Ru", "Cu in place of Al", "Cu in place of Ru", "F as an interstitial", "H as an interstitial", "Mo in place of Al", "N as an interstitial", "Ni in place of Ru", "O as an interstitial", "P in place of Al", "P in place of Ru", "S in place of Al", "S in place of Ru", "Si in place of Al", "Si in place of Ru", "Ti in place of Al", "Ti in place of Ru", "W in place of Al", "W in place of Ru"], "about": "Landauer transmission from plane-wave DFT, in r²SCAN, PBEsol and LAK (the meta-GGA of Lebeda, Aschebrock and Kümmel), across one flat, ordered boundary that r²SCAN relaxed from potentials' proposals. The resistance leaves out the perfect crystals' ballistic one. We found no usable measurement of what a known amount of an impurity adds to a boundary's resistance. On elemental metals' clean boundaries this method missed its lab check, as in earlier studies, since real polycrystals resisted up to several times as much. The guests are an ordered array, relaxed from the lowest site that a dilute search found."}, {"for": ["Co in place of Al", "Co in place of Ru", "Mn in place of Al", "Mn in place of Ru", "Ru in place of Al"], "about": "The resistance leaves out the perfect crystals' ballistic one. We found no usable measurement of what a known amount of an impurity adds to a boundary's resistance. On elemental metals' clean boundaries this method missed its lab check, as in earlier studies, since real polycrystals resisted up to several times as much. The guests are an ordered array, relaxed from the lowest site that a dilute search found."}], "members": [{"member": "Al in place of Ru", "note": "The clean boundary has 1.81 fΩ m² in r²SCAN. In r²SCAN and PBEsol and LAK this cell or the clean one lacks the second, refined self-consistent run, so their difference is less sure. In the transmission's longer slab r²SCAN leaves a force of 0.16 eV/Å on a relaxed atom.", "r²SCAN": 0.38, "PBEsol": 0.35, "LAK": 0.43}, {"member": "B as an interstitial", "note": "The clean boundary has 1.81 fΩ m² in r²SCAN. In r²SCAN and PBEsol and LAK this cell or the clean one lacks the second, refined self-consistent run, so their difference is less sure. In the transmission's longer slab r²SCAN leaves a force of 0.16 eV/Å on a relaxed atom.", "r²SCAN": 0.11, "PBEsol": 0.11, "LAK": 0.11}, {"member": "C as an interstitial", "note": "The clean boundary has 1.81 fΩ m² in r²SCAN. In r²SCAN and PBEsol and LAK this cell or the clean one lacks the second, refined self-consistent run, so their difference is less sure. In the transmission's longer slab r²SCAN leaves a force of 0.16 eV/Å on a relaxed atom.", "r²SCAN": 0.17, "PBEsol": 0.14, "LAK": 0.2}, {"member": "Cl in place of Al", "note": "The clean boundary has 1.81 fΩ m² in r²SCAN. In r²SCAN and PBEsol and LAK this cell or the clean one lacks the second, refined self-consistent run, so their difference is less sure. In the transmission's longer slab r²SCAN leaves a force of 0.16 eV/Å on a relaxed atom.", "r²SCAN": -0.02, "PBEsol": -0.01, "LAK": -0.03}, {"member": "Cl in place of Ru", "note": "The clean boundary has 1.81 fΩ m² in r²SCAN. In r²SCAN and PBEsol and LAK this cell or the clean one lacks the second, refined self-consistent run, so their difference is less sure. In the transmission's longer slab r²SCAN leaves a force of 0.16 eV/Å on a relaxed atom.", "r²SCAN": 0.25, "PBEsol": 0.23, "LAK": 0.28}, {"member": "Co in place of Al", "r²SCAN": 0.05, "PBEsol": 0.05, "LDA": 0.06}, {"member": "Co in place of Ru", "r²SCAN": 0.19, "PBEsol": 0.13, "LDA": 0.11}, {"member": "Cu in place of Al", "note": "The clean boundary has 1.81 fΩ m² in r²SCAN. In r²SCAN and PBEsol and LAK this cell or the clean one lacks the second, refined self-consistent run, so their difference is less sure. In the transmission's longer slab r²SCAN leaves a force of 0.16 eV/Å on a relaxed atom.", "r²SCAN": -0.06, "PBEsol": -0.06, "LAK": -0.06}, {"member": "Cu in place of Ru", "note": "The clean boundary has 1.81 fΩ m² in r²SCAN. In r²SCAN the guest hardly binds to this boundary, if at all, so it wouldn't gather there. Its site lies 0.7 Å from the plane. In r²SCAN and PBEsol and LAK this cell or the clean one lacks the second, refined self-consistent run, so their difference is less sure. In the transmission's longer slab r²SCAN leaves a force of 0.16 eV/Å on a relaxed atom.", "r²SCAN": 0.12, "PBEsol": 0.11, "LAK": 0.15}, {"member": "F as an interstitial", "note": "The clean boundary has 1.81 fΩ m² in r²SCAN. In r²SCAN and PBEsol and LAK this cell or the clean one lacks the second, refined self-consistent run, so their difference is less sure. In the transmission's longer slab r²SCAN leaves a force of 0.16 eV/Å on a relaxed atom. An atom moved by 0.5 Å in the last relaxation, so this form differs from the bicrystal's.", "r²SCAN": 0.06, "PBEsol": 0.07, "LAK": 0.07}, {"member": "H as an interstitial", "note": "The clean boundary has 1.81 fΩ m² in r²SCAN. In r²SCAN and PBEsol and LAK this cell or the clean one lacks the second, refined self-consistent run, so their difference is less sure. In the transmission's longer slab r²SCAN leaves a force of 0.16 eV/Å on a relaxed atom.", "r²SCAN": 0.13, "PBEsol": 0.11, "LAK": 0.15}, {"member": "Mn in place of Al", "r²SCAN": 0.07, "PBEsol": 0.08, "LDA": 0.08}, {"member": "Mn in place of Ru", "r²SCAN": 0.18, "PBEsol": 0.16, "LDA": 0.15}, {"member": "Mo in place of Al", "note": "The clean boundary has 1.81 fΩ m² in r²SCAN. In r²SCAN the guest hardly binds to this boundary, if at all, so it wouldn't gather there. Its site lies 2.0 Å from the plane. In r²SCAN and PBEsol and LAK this cell or the clean one lacks the second, refined self-consistent run, so their difference is less sure. In the transmission's longer slab r²SCAN leaves a force of 0.16 eV/Å on a relaxed atom.", "r²SCAN": 0.13, "PBEsol": 0.12, "LAK": 0.15}, {"member": "N as an interstitial", "note": "The clean boundary has 1.81 fΩ m² in r²SCAN. In r²SCAN and PBEsol and LAK this cell or the clean one lacks the second, refined self-consistent run, so their difference is less sure. In the transmission's longer slab r²SCAN leaves a force of 0.16 eV/Å on a relaxed atom.", "r²SCAN": 0.24, "PBEsol": 0.2, "LAK": 0.29}, {"member": "Ni in place of Ru", "note": "The clean boundary has 1.81 fΩ m² in r²SCAN. In r²SCAN the guest hardly binds to this boundary, if at all, so it wouldn't gather there. Its site lies 1.6 Å from the plane. In r²SCAN and PBEsol and LAK this cell or the clean one lacks the second, refined self-consistent run, so their difference is less sure. In the transmission's longer slab r²SCAN leaves a force of 0.16 eV/Å on a relaxed atom.", "r²SCAN": 0.13, "PBEsol": 0.12, "LAK": 0.14}, {"member": "O as an interstitial", "note": "The clean boundary has 1.81 fΩ m² in r²SCAN. In r²SCAN and PBEsol and LAK this cell or the clean one lacks the second, refined self-consistent run, so their difference is less sure. In the transmission's longer slab r²SCAN leaves a force of 0.16 eV/Å on a relaxed atom.", "r²SCAN": -0.02, "PBEsol": -0.03, "LAK": -0.01}, {"member": "P in place of Al", "note": "The clean boundary has 1.81 fΩ m² in r²SCAN. In r²SCAN and PBEsol and LAK this cell or the clean one lacks the second, refined self-consistent run, so their difference is less sure. In the transmission's longer slab r²SCAN leaves a force of 0.16 eV/Å on a relaxed atom.", "r²SCAN": 0.18, "PBEsol": 0.17, "LAK": 0.2}, {"member": "P in place of Ru", "note": "The clean boundary has 1.81 fΩ m² in r²SCAN. In r²SCAN and PBEsol and LAK this cell or the clean one lacks the second, refined self-consistent run, so their difference is less sure. In the transmission's longer slab r²SCAN leaves a force of 0.16 eV/Å on a relaxed atom.", "r²SCAN": 0.88, "PBEsol": 0.74, "LAK": 1.04}, {"member": "Ru in place of Al", "r²SCAN": 0.14, "PBEsol": 0.08, "LDA": 0.08}, {"member": "S in place of Al", "note": "The clean boundary has 1.81 fΩ m² in r²SCAN. In r²SCAN and PBEsol and LAK this cell or the clean one lacks the second, refined self-consistent run, so their difference is less sure. In the transmission's longer slab r²SCAN leaves a force of 0.16 eV/Å on a relaxed atom.", "r²SCAN": 0.25, "PBEsol": 0.23, "LAK": 0.27}, {"member": "S in place of Ru", "note": "The clean boundary has 1.81 fΩ m² in r²SCAN. In r²SCAN and PBEsol and LAK this cell or the clean one lacks the second, refined self-consistent run, so their difference is less sure. In the transmission's longer slab r²SCAN leaves a force of 0.16 eV/Å on a relaxed atom.", "r²SCAN": 0.19, "PBEsol": 0.17, "LAK": 0.2}, {"member": "Si in place of Al", "note": "The clean boundary has 1.81 fΩ m² in r²SCAN. In r²SCAN and PBEsol and LAK this cell or the clean one lacks the second, refined self-consistent run, so their difference is less sure. In the transmission's longer slab r²SCAN leaves a force of 0.16 eV/Å on a relaxed atom.", "r²SCAN": 0.11, "PBEsol": 0.1, "LAK": 0.12}, {"member": "Si in place of Ru", "note": "The clean boundary has 1.81 fΩ m² in r²SCAN. In r²SCAN and PBEsol and LAK this cell or the clean one lacks the second, refined self-consistent run, so their difference is less sure. In the transmission's longer slab r²SCAN leaves a force of 0.16 eV/Å on a relaxed atom.", "r²SCAN": 0.56, "PBEsol": 0.51, "LAK": 0.64}, {"member": "Ti in place of Al", "note": "The clean boundary has 1.81 fΩ m² in r²SCAN. In r²SCAN the guest hardly binds to this boundary, if at all, so it wouldn't gather there. Its site lies 2.0 Å from the plane. In r²SCAN and PBEsol and LAK this cell or the clean one lacks the second, refined self-consistent run, so their difference is less sure. In the transmission's longer slab r²SCAN leaves a force of 0.16 eV/Å on a relaxed atom.", "r²SCAN": 0.04, "PBEsol": 0.04, "LAK": 0.05}, {"member": "Ti in place of Ru", "note": "The clean boundary has 1.81 fΩ m² in r²SCAN. In r²SCAN and PBEsol and LAK this cell or the clean one lacks the second, refined self-consistent run, so their difference is less sure. In the transmission's longer slab r²SCAN leaves a force of 0.16 eV/Å on a relaxed atom.", "r²SCAN": 0.35, "PBEsol": 0.32, "LAK": 0.38}, {"member": "W in place of Al", "note": "The clean boundary has 1.81 fΩ m² in r²SCAN. In r²SCAN the guest hardly binds to this boundary, if at all, so it wouldn't gather there. Its site lies 2.0 Å from the plane. In r²SCAN and PBEsol and LAK this cell or the clean one lacks the second, refined self-consistent run, so their difference is less sure. In the transmission's longer slab r²SCAN leaves a force of 0.16 eV/Å on a relaxed atom.", "r²SCAN": 0.16, "PBEsol": 0.14, "LAK": 0.18}, {"member": "W in place of Ru", "note": "The clean boundary has 1.81 fΩ m² in r²SCAN. In r²SCAN and PBEsol and LAK this cell or the clean one lacks the second, refined self-consistent run, so their difference is less sure. In the transmission's longer slab r²SCAN leaves a force of 0.16 eV/Å on a relaxed atom.", "r²SCAN": 0.24, "PBEsol": 0.23, "LAK": 0.25}], "agreement": {"margin": 0.054, "PBEsol against r²SCAN": {"on_each_member's_sign": {"agree": 24, "disagree": 0, "too_close_to_tell": 4}, "on_each_pair's_order": {"agree": 267, "disagree": 0, "too_close_to_tell": 111}, "mean_difference": -0.0214, "mean_absolute_difference_as_percent_of_the_mean_size": 12.2, "mean_absolute_difference_in_changes_between_members_as_percent_of_their_mean_size": 15.6}, "LAK against r²SCAN": {"on_each_member's_sign": {"agree": 20, "disagree": 0, "too_close_to_tell": 3}, "on_each_pair's_order": {"agree": 198, "disagree": 0, "too_close_to_tell": 55}, "mean_difference": 0.027, "mean_absolute_difference_as_percent_of_the_mean_size": 13.4, "mean_absolute_difference_in_changes_between_members_as_percent_of_their_mean_size": 15.2}, "LDA against r²SCAN": {"on_each_member's_sign": {"agree": 4, "disagree": 0, "too_close_to_tell": 1}, "on_each_pair's_order": {"agree": 2, "disagree": 0, "too_close_to_tell": 8}, "mean_difference": -0.03, "mean_absolute_difference_as_percent_of_the_mean_size": 30.2, "mean_absolute_difference_in_changes_between_members_as_percent_of_their_mean_size": 64.1}}}, {"quantity": "the added specific resistance at 2.51 guests per nm², in fΩ m²", "methods_and_checks": [{"for": ["Al in place of Ru", "B as an interstitial", "C as an interstitial", "Cl in place of Al", "Cl in place of Ru", "Cu in place of Al", "Cu in place of Ru", "F as an interstitial", "H as an interstitial", "Mo in place of Al", "N as an interstitial", "Ni in place of Ru", "O as an interstitial", "P in place of Al", "P in place of Ru", "S in place of Al", "S in place of Ru", "Si in place of Al", "Si in place of Ru", "Ti in place of Al", "Ti in place of Ru", "W in place of Al", "W in place of Ru"], "about": "Landauer transmission from plane-wave DFT, in r²SCAN, PBEsol and LAK (the meta-GGA of Lebeda, Aschebrock and Kümmel), across one flat, ordered boundary that r²SCAN relaxed from potentials' proposals. The resistance leaves out the perfect crystals' ballistic one. We found no usable measurement of what a known amount of an impurity adds to a boundary's resistance. On elemental metals' clean boundaries this method missed its lab check, as in earlier studies, since real polycrystals resisted up to several times as much. The guests are an ordered array, relaxed from the lowest site that a dilute search found."}, {"for": ["Co in place of Al", "Co in place of Ru", "Mn in place of Al", "Mn in place of Ru", "Ru in place of Al"], "about": "The resistance leaves out the perfect crystals' ballistic one. We found no usable measurement of what a known amount of an impurity adds to a boundary's resistance. On elemental metals' clean boundaries this method missed its lab check, as in earlier studies, since real polycrystals resisted up to several times as much. The guests are an ordered array, relaxed from the lowest site that a dilute search found."}], "members": [{"member": "Al in place of Ru", "note": "The clean boundary has 1.81 fΩ m² in r²SCAN. In r²SCAN and PBEsol and LAK this cell or the clean one lacks the second, refined self-consistent run, so their difference is less sure. In the transmission's longer slab r²SCAN leaves a force of 0.16 eV/Å on a relaxed atom.", "r²SCAN": 0.63, "PBEsol": 0.58, "LAK": 0.72}, {"member": "B as an interstitial", "note": "The clean boundary has 1.81 fΩ m² in r²SCAN. From its start at the searched site the grains slid by 0.2 Å, and neighbours' distances changed by up to 0.7 Å. So the boundary has changed its form, and the added resistance includes that. In r²SCAN and PBEsol and LAK this cell or the clean one lacks the second, refined self-consistent run, so their difference is less sure. In the transmission's longer slab r²SCAN leaves a force of 0.16 eV/Å on a relaxed atom.", "r²SCAN": -0.18, "PBEsol": -0.18, "LAK": -0.19}, {"member": "C as an interstitial", "note": "The clean boundary has 1.81 fΩ m² in r²SCAN. In r²SCAN and PBEsol and LAK this cell or the clean one lacks the second, refined self-consistent run, so their difference is less sure. In the transmission's longer slab r²SCAN leaves a force of 0.16 eV/Å on a relaxed atom.", "r²SCAN": 0.14, "PBEsol": 0.1, "LAK": 0.2}, {"member": "Cl in place of Al", "note": "The clean boundary has 1.81 fΩ m² in r²SCAN. In r²SCAN and PBEsol and LAK this cell or the clean one lacks the second, refined self-consistent run, so their difference is less sure. In the transmission's longer slab r²SCAN leaves a force of 0.16 eV/Å on a relaxed atom.", "r²SCAN": 0.07, "PBEsol": 0.04, "LAK": 0.09}, {"member": "Cl in place of Ru", "note": "The clean boundary has 1.81 fΩ m² in r²SCAN. From its start at the searched site the grains slid by 0.3 Å, and neighbours' distances changed by up to 1.5 Å. So the boundary has changed its form, and the added resistance includes that. In r²SCAN and PBEsol and LAK this cell or the clean one lacks the second, refined self-consistent run, so their difference is less sure. In the transmission's longer slab r²SCAN leaves a force of 0.16 eV/Å on a relaxed atom.", "r²SCAN": -0.04, "PBEsol": -0.05, "LAK": -0.04}, {"member": "Co in place of Al", "r²SCAN": 0.24, "PBEsol": 0.07, "LDA": 0.04}, {"member": "Co in place of Ru", "r²SCAN": 0.35, "PBEsol": 0.2, "LDA": 0.15}, {"member": "Cu in place of Al", "note": "The clean boundary has 1.81 fΩ m² in r²SCAN. In r²SCAN and PBEsol and LAK this cell or the clean one lacks the second, refined self-consistent run, so their difference is less sure. In the transmission's longer slab r²SCAN leaves a force of 0.16 eV/Å on a relaxed atom.", "r²SCAN": -0.09, "PBEsol": -0.1, "LAK": -0.07}, {"member": "Cu in place of Ru", "note": "The clean boundary has 1.81 fΩ m² in r²SCAN. In r²SCAN the guest hardly binds to this boundary, if at all, so it wouldn't gather there. Its site lies 0.7 Å from the plane. In r²SCAN and PBEsol and LAK this cell or the clean one lacks the second, refined self-consistent run, so their difference is less sure. In the transmission's longer slab r²SCAN leaves a force of 0.16 eV/Å on a relaxed atom.", "r²SCAN": 0.06, "PBEsol": 0.07, "LAK": 0.08}, {"member": "F as an interstitial", "note": "The clean boundary has 1.81 fΩ m² in r²SCAN. From its start at the searched site the grains slid by 0.2 Å, and neighbours' distances changed by up to 0.8 Å. So the boundary has changed its form, and the added resistance includes that. In r²SCAN and PBEsol and LAK this cell or the clean one lacks the second, refined self-consistent run, so their difference is less sure. In the transmission's longer slab r²SCAN leaves a force of 0.16 eV/Å on a relaxed atom.", "r²SCAN": 0.21, "PBEsol": 0.17, "LAK": 0.23}, {"member": "H as an interstitial", "note": "The clean boundary has 1.81 fΩ m² in r²SCAN. In r²SCAN and PBEsol and LAK this cell or the clean one lacks the second, refined self-consistent run, so their difference is less sure. In the transmission's longer slab r²SCAN leaves a force of 0.16 eV/Å on a relaxed atom.", "r²SCAN": 0.22, "PBEsol": 0.18, "LAK": 0.28}, {"member": "Mn in place of Al", "r²SCAN": 0.17, "PBEsol": 0.19, "LDA": 0.21}, {"member": "Mn in place of Ru", "r²SCAN": 0.34, "PBEsol": 0.33, "LDA": 0.31}, {"member": "Mo in place of Al", "note": "The clean boundary has 1.81 fΩ m² in r²SCAN. In r²SCAN the guest hardly binds to this boundary, if at all, so it wouldn't gather there. Its site lies 2.0 Å from the plane. In r²SCAN and PBEsol and LAK this cell or the clean one lacks the second, refined self-consistent run, so their difference is less sure. In the transmission's longer slab r²SCAN leaves a force of 0.16 eV/Å on a relaxed atom.", "r²SCAN": 0.42, "PBEsol": 0.34, "LAK": 0.53}, {"member": "N as an interstitial", "note": "The clean boundary has 1.81 fΩ m² in r²SCAN. In r²SCAN and PBEsol and LAK this cell or the clean one lacks the second, refined self-consistent run, so their difference is less sure. In the transmission's longer slab r²SCAN leaves a force of 0.16 eV/Å on a relaxed atom.", "r²SCAN": 0.61, "PBEsol": 0.53, "LAK": 0.7}, {"member": "Ni in place of Ru", "note": "The clean boundary has 1.81 fΩ m² in r²SCAN. In r²SCAN the guest hardly binds to this boundary, if at all, so it wouldn't gather there. Its site lies 1.6 Å from the plane. In r²SCAN and PBEsol and LAK this cell or the clean one lacks the second, refined self-consistent run, so their difference is less sure. In the transmission's longer slab r²SCAN leaves a force of 0.16 eV/Å on a relaxed atom.", "r²SCAN": 0.37, "PBEsol": 0.34, "LAK": 0.42}, {"member": "O as an interstitial", "note": "The clean boundary has 1.81 fΩ m² in r²SCAN. In r²SCAN and PBEsol and LAK this cell or the clean one lacks the second, refined self-consistent run, so their difference is less sure. In the transmission's longer slab r²SCAN leaves a force of 0.16 eV/Å on a relaxed atom.", "r²SCAN": 0.27, "PBEsol": 0.18, "LAK": 0.34}, {"member": "P in place of Al", "note": "The clean boundary has 1.81 fΩ m² in r²SCAN. In r²SCAN and PBEsol and LAK this cell or the clean one lacks the second, refined self-consistent run, so their difference is less sure. In the transmission's longer slab r²SCAN leaves a force of 0.16 eV/Å on a relaxed atom.", "r²SCAN": 0.49, "PBEsol": 0.45, "LAK": 0.53}, {"member": "P in place of Ru", "note": "The clean boundary has 1.81 fΩ m² in r²SCAN. From its start at the searched site the grains slid by 1.7 Å, and neighbours' distances changed by up to 1.3 Å. So the boundary has changed its form, and the added resistance includes that. In r²SCAN and PBEsol and LAK this cell or the clean one lacks the second, refined self-consistent run, so their difference is less sure. In the transmission's longer slab r²SCAN leaves a force of 0.16 eV/Å on a relaxed atom.", "r²SCAN": 0.83, "PBEsol": 0.81, "LAK": 0.9}, {"member": "Ru in place of Al", "r²SCAN": 0.3, "PBEsol": 0.15, "LDA": 0.14}, {"member": "S in place of Al", "note": "The clean boundary has 1.81 fΩ m² in r²SCAN. In r²SCAN and PBEsol and LAK this cell or the clean one lacks the second, refined self-consistent run, so their difference is less sure. In the transmission's longer slab r²SCAN leaves a force of 0.16 eV/Å on a relaxed atom.", "r²SCAN": 0.71, "PBEsol": 0.66, "LAK": 0.79}, {"member": "S in place of Ru", "note": "The clean boundary has 1.81 fΩ m² in r²SCAN. In r²SCAN and PBEsol and LAK this cell or the clean one lacks the second, refined self-consistent run, so their difference is less sure. In the transmission's longer slab r²SCAN leaves a force of 0.16 eV/Å on a relaxed atom.", "r²SCAN": 0.14, "PBEsol": 0.14, "LAK": 0.15}, {"member": "Si in place of Al", "note": "The clean boundary has 1.81 fΩ m² in r²SCAN. In r²SCAN and PBEsol and LAK this cell or the clean one lacks the second, refined self-consistent run, so their difference is less sure. In the transmission's longer slab r²SCAN leaves a force of 0.16 eV/Å on a relaxed atom.", "r²SCAN": 0.26, "PBEsol": 0.24, "LAK": 0.29}, {"member": "Si in place of Ru", "note": "The clean boundary has 1.81 fΩ m² in r²SCAN. From its start at the searched site the grains slid by 1.7 Å, and neighbours' distances changed by up to 1.3 Å. So the boundary has changed its form, and the added resistance includes that. In r²SCAN and PBEsol and LAK this cell or the clean one lacks the second, refined self-consistent run, so their difference is less sure. In the transmission's longer slab r²SCAN leaves a force of 0.16 eV/Å on a relaxed atom.", "r²SCAN": 0.69, "PBEsol": 0.66, "LAK": 0.76}, {"member": "Ti in place of Al", "note": "The clean boundary has 1.81 fΩ m² in r²SCAN. In r²SCAN the guest hardly binds to this boundary, if at all, so it wouldn't gather there. Its site lies 2.0 Å from the plane. In r²SCAN and PBEsol and LAK this cell or the clean one lacks the second, refined self-consistent run, so their difference is less sure. In the transmission's longer slab r²SCAN leaves a force of 0.16 eV/Å on a relaxed atom.", "r²SCAN": 0.11, "PBEsol": 0.08, "LAK": 0.15}, {"member": "Ti in place of Ru", "note": "The clean boundary has 1.81 fΩ m² in r²SCAN. From its start at the searched site the grains slid by 0.9 Å, and neighbours' distances changed by up to 0.8 Å. So the boundary has changed its form, and the added resistance includes that. In r²SCAN and PBEsol and LAK this cell or the clean one lacks the second, refined self-consistent run, so their difference is less sure. In the transmission's longer slab r²SCAN leaves a force of 0.16 eV/Å on a relaxed atom.", "r²SCAN": 0.9, "PBEsol": 0.85, "LAK": 0.97}, {"member": "W in place of Al", "note": "The clean boundary has 1.81 fΩ m² in r²SCAN. In r²SCAN the guest hardly binds to this boundary, if at all, so it wouldn't gather there. Its site lies 2.0 Å from the plane. In r²SCAN and PBEsol and LAK this cell or the clean one lacks the second, refined self-consistent run, so their difference is less sure. In the transmission's longer slab r²SCAN leaves a force of 0.16 eV/Å on a relaxed atom.", "r²SCAN": 0.53, "PBEsol": 0.42, "LAK": 0.63}, {"member": "W in place of Ru", "note": "The clean boundary has 1.81 fΩ m² in r²SCAN. From its start at the searched site the grains slid by 3.4 Å, and neighbours' distances changed by up to 2.1 Å. So the boundary has changed its form, and the added resistance includes that. In r²SCAN and PBEsol and LAK this cell or the clean one lacks the second, refined self-consistent run, so their difference is less sure. In the transmission's longer slab r²SCAN leaves a force of 0.15 eV/Å on a relaxed atom.", "r²SCAN": 1.26, "PBEsol": 1.18, "LAK": 1.39}], "agreement": {"margin": 0.054, "PBEsol against r²SCAN": {"on_each_member's_sign": {"agree": 26, "disagree": 0, "too_close_to_tell": 2}, "on_each_pair's_order": {"agree": 322, "disagree": 2, "too_close_to_tell": 54}, "mean_difference": -0.0493, "mean_absolute_difference_as_percent_of_the_mean_size": 13.5, "mean_absolute_difference_in_changes_between_members_as_percent_of_their_mean_size": 14.7}, "LAK against r²SCAN": {"on_each_member's_sign": {"agree": 22, "disagree": 0, "too_close_to_tell": 1}, "on_each_pair's_order": {"agree": 234, "disagree": 0, "too_close_to_tell": 19}, "mean_difference": 0.0539, "mean_absolute_difference_as_percent_of_the_mean_size": 13.7, "mean_absolute_difference_in_changes_between_members_as_percent_of_their_mean_size": 10.5}, "LDA against r²SCAN": {"on_each_member's_sign": {"agree": 4, "disagree": 0, "too_close_to_tell": 1}, "on_each_pair's_order": {"agree": 4, "disagree": 3, "too_close_to_tell": 3}, "mean_difference": -0.11, "mean_absolute_difference_as_percent_of_the_mean_size": 45.0, "mean_absolute_difference_in_changes_between_members_as_percent_of_their_mean_size": 141.3}}}]}